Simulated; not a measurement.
{"formula": "KMnInBr4", "space_group": "P2_1/m", "property": "altermagnetism and spin splitting", "method": {"name": "r²SCAN+U+rVV10 (U = 1.7 eV on Mn)", "program": "dft", "known_error": "Its classing of a given order agreed with a second analysis for all 137 antiferromagnets in our tests, so it is as sure as the calculated order and structure."}, "notes": ["These values belong to the calculated collinear order, which may well not be the real one, and another order would have others.", "In the calculated order, spins are opposed in half of the Mn–Mn pairs at 5.83 Å and in half at 6.46 Å. The real crystal's pattern can be another.", "The remaining notes are on the crystal's structure and ground state.", "In our tests on five chlorides and bromides, the gap in r²SCAN with a U was up to 1.5 eV too narrow.", "r²SCAN+U+rVV10 can choose the wrong magnetic order, or give one to a crystal that really has none."], "values": {"is_altermagnet": false, "largest_spin_moment_within_a_sphere_μB": 4.39}, "structure": {"cell": {"a": 7.42, "b": 7.351, "c": 8.907, "beta": 108.17}, "sites": [["K", "2e", 0.2251, 0.25, 0.0557], ["Mn", "2e", 0.7751, 0.25, 0.2026], ["In", "2e", 0.2577, 0.25, 0.5623], ["Br", "2e", 0.5801, 0.25, 0.3847], ["Br", "2e", 0.5879, 0.25, 0.9157], ["Br", "4f", -0.0095, 0.0072, 0.7396]], "relaxed_in": "r²SCAN+U+rVV10 (U = 1.7 eV on Mn)", "starting_structure": "a calculated one from the Alexandria database"}, "ground_state": {"method": "r²SCAN+U+rVV10", "program": "dft", "energy_above_hull_meV_per_atom": 62, "magnetic_order": "antiferromagnetic"}, "notes_on_the_results": {"notes": ["It isn't an altermagnet, since a translation takes one spin's atoms to the other's, which makes the two spins' bands the same at every k-point. None of the orders that were searched is one."]}}